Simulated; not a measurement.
{"material": "amorphous SiO₂/largely crystalline HfO₂ with an oxide layer of Sm", "family": "dipole layers between amorphous silica and largely crystalline hafnia", "design": {"dopant": "Sm", "codopant": null, "share": 50}, "added_cations_1e14_per_cm2": {"Sm": 7.26}, "method": "Learned potentials made this structure. NEP89 quenched the two films, and PET-MAD relaxed them, and then, with every mass set to 25 u, melted the middle of the stack at 5000 K, held it at 3200 K for 4.5 ps, cooled it to 1400 K in 9 ps and then to 100 K, and relaxed it. r²SCAN in our DFT code at 500 eV (PAW, Γ point, dipole correction) then relaxed it for up to 12 steps, towards 0.12 eV/Å. Atoms tagged 0 stayed where the potentials put them, and those tagged 2 moved as one body. The undoped stacks' and crystalline oxides' values were calculated beforehand in our DFT code, with the same PAW files. A threshold shift is the vacuum step of a blank, which is the same stack with a layer of HfO₂, less this stack's. The learned potential is poor for open 4f shells, so it melted Y in place of Sm, and only the DFT relaxation tells the two apart. There Sm is trivalent, with its 4f electrons held in the core, so their levels are left out of the gap.", "check_against_measurements": "This method missed its check: for six elements, differences between mean shifts were 0.32 V off, where 0.25 was allowed and predicting no change gives 0.44. That supports a large change's direction, and not its size. The other quantities are unchecked. No measured shift was compared for Sm.", "limits": "There is no silicon channel, gate metal or fixed charge, and the layer was put at the interface by hand. The potentials have no explicit long-range electrostatics. PET-MAD's energies favour large dipoles more than r²SCAN's do, so it probably exaggerates differences between layers. The slab's free faces can set its gap. The melt's height is fixed by an assumed volume for each oxide, which the added thickness mostly repeats.", "note": "This is one small glass. Its step scatters from glass to glass by 0.6 to 1.2 V, depending on the layer, so only the mean of many is a prediction. A state's shares are as our DFT code divides it among the atoms, and another division would give other shares.", "caution": "Some of these results are doubtful; see the notes after them.", "zero_of_the_shifts": "The blank only adds HfO₂ to HfO₂, which should shift nothing, yet its vacuum step lies 0.26 ± 0.05 V from that of the stack with no layer, for an unknown cause. So the zero of these shifts is unsure by about that much, and those from the blank were mostly more negative than the measured ones.", "threshold_shift_of_all_cells_V": {"mean": -0.612, "standard_error": 0.08, "cells": 127, "mean_from_the_stack_with_no_layer": -0.344}, "r2SCAN": {"vacuum_step_hafnia_less_silica_eV": -1.503, "slab_gap_eV": 3.989, "highest_filled_state_shares": {"Si": 0.01, "O": 0.92, "Hf": 0.01, "Sm": 0.06}, "lowest_empty_state_shares": {"Si": 0.0, "O": 0.4, "Hf": 0.59, "Sm": 0.01}, "threshold_shift_V": 0.652, "largest_force_left_eV_per_angstrom": 0.196, "dopants": {"Sm": {"effective_coordination_number": 5.07, "oxygen_bond_angstrom": 2.322, "share_of_its_oxygens_on_Si": 0.32, "share_of_its_oxygens_on_Hf": 0.64}}, "Si_O_Si_bridges": 43, "oxygens_on_one_Si": 10, "O_O_bonds": 0}, "structure_from_the_learned_potentials": {"cell_angstrom": [10.5, 10.5, 29.0], "elements": "Si O Si O O O O O O Si O O O O Si Si O Si O Si O O O O Si O Si Si O O Si O O Si Si Si O O O Si O Si O O O Si Si Si Si O O O O O O O O O O O Si Si O O Si O O Si O O O O O O O Hf Hf O O Hf O O O Hf O O Hf O Hf O O Hf O Hf O O Hf Hf O O Hf O O Hf O O O O Hf Hf Hf O O O O O Hf O Hf O O O O O O O O Hf Hf O O O Hf Hf Hf O O O O O O Hf Hf O Sm O O O Sm Sm O O Sm O Sm O O Sm Sm O Sm O O O", "tags": "00010100001101010001111001111001111101100101001000011001000111011110001111212111112121212121211111221211212122221112212222211211122122121222122211111111111111111111", "positions_angstrom": [[9.522, 5.212, 6.264], [1.116, 10.161, 7.474], [8.882, 2.516, 6.257], [2.484, 9.113, 11.598], [2.77, 6.05, 5.431], [8.867, 1.378, 10.305], [8.828, 3.955, 5.48], [6.67, 3.954, 8.83], [2.35, 8.626, 5.549], [1.227, 9.735, 5.884], [5.032, 2.48, 13.093], [7.846, 6.823, 11.749], [7.623, 1.512, 5.99], [4.2, 8.393, 9.791], [9.323, 7.994, 6.203], [3.392, 4.44, 9.035], [2.025, 3.406, 5.169], [4.542, 7.228, 8.714], [2.175, 1.933, 7.22], [2.722, 9.131, 10.035], [7.079, 0.947, 12.728], [0.636, 1.842, 9.223], [2.835, 2.054, 11.651], [5.944, 7.46, 7.896], [6.15, 8.318, 6.516], [4.831, 0.278, 11.586], [9.468, 6.953, 11.92], [10.44, 8.131, 9.238], [2.702, 0.149, 9.364], [8.635, 5.38, 7.631], [1.447, 2.0, 5.762], [7.189, 9.915, 10.539], [6.246, 2.377, 10.752], [10.466, 8.742, 14.276], [10.019, 2.524, 10.184], [1.966, 3.446, 11.609], [1.71, 0.561, 5.041], [4.245, 3.087, 9.224], [6.046, 8.967, 12.878], [3.375, 7.465, 6.0], [9.518, 6.581, 5.421], [6.54, 2.468, 12.345], [7.717, 8.217, 6.096], [4.329, 5.746, 9.336], [3.365, 7.484, 7.625], [2.111, 4.739, 6.145], [3.958, 1.304, 12.517], [8.258, 4.146, 8.606], [6.875, 0.624, 7.156], [3.033, 4.495, 7.44], [9.944, 7.774, 7.71], [7.472, 3.648, 12.819], [0.342, 2.925, 11.581], [5.924, 9.937, 6.608], [8.842, 2.826, 7.855], [9.737, 9.517, 9.716], [4.935, 7.755, 5.544], [0.576, 4.932, 6.643], [10.242, 9.147, 5.515], [1.538, 8.265, 9.319], [8.445, 10.449, 9.627], [5.78, 2.683, 9.252], [5.98, 1.523, 8.148], [10.022, 7.068, 10.386], [6.349, 10.238, 11.896], [9.216, 3.948, 9.926], [10.007, 5.68, 12.701], [1.67, 0.915, 8.372], [10.326, 1.927, 5.885], [8.086, 10.448, 8.001], [2.235, 4.258, 10.186], [9.713, 8.299, 12.889], [6.584, 1.595, 18.303], [1.557, 8.406, 14.242], [1.431, 4.675, 23.954], [1.629, 10.248, 18.733], [8.436, 6.12, 22.424], [1.05, 2.213, 15.883], [8.769, 8.455, 19.1], [10.214, 7.024, 19.69], [1.487, 1.128, 20.314], [3.081, 1.364, 18.25], [6.679, 2.285, 21.948], [9.971, 2.386, 19.603], [1.424, 2.232, 23.891], [6.361, 9.332, 18.976], [3.18, 3.528, 23.53], [10.214, 6.179, 17.895], [6.681, 3.534, 23.534], [1.316, 3.471, 19.211], [4.934, 9.926, 23.951], [3.021, 2.605, 19.837], [10.178, 7.527, 21.933], [3.071, 7.458, 19.781], [8.373, 1.026, 20.255], [1.155, 8.464, 19.401], [8.198, 10.315, 18.615], [4.913, 0.207, 18.479], [6.684, 10.254, 22.137], [8.437, 9.932, 23.948], [6.588, 2.742, 19.94], [3.184, 4.998, 22.139], [8.053, 0.185, 16.703], [6.907, 7.414, 19.646], [10.181, 10.254, 22.127], [1.499, 6.193, 20.344], [3.179, 2.277, 21.943], [2.236, 4.237, 12.96], [4.934, 0.869, 22.428], [10.184, 8.781, 23.517], [1.432, 0.866, 22.416], [10.173, 2.281, 21.937], [4.911, 0.569, 16.49], [9.975, 7.803, 15.577], [8.416, 6.279, 20.357], [8.432, 2.239, 23.9], [4.934, 6.117, 22.427], [6.968, 6.406, 17.889], [3.185, 8.78, 23.521], [6.694, 7.533, 21.942], [3.188, 7.526, 21.938], [3.186, 10.25, 22.13], [4.928, 4.678, 23.959], [3.784, 7.188, 15.113], [3.261, 6.642, 18.019], [1.434, 7.484, 23.886], [4.889, 1.251, 20.288], [9.756, 1.181, 16.084], [8.677, 6.475, 16.341], [8.444, 7.489, 23.899], [6.683, 5.005, 22.145], [3.554, 9.367, 19.228], [8.432, 0.873, 22.422], [1.433, 6.112, 22.42], [6.566, 7.047, 13.17], [4.927, 2.235, 23.904], [9.563, 2.69, 17.696], [4.939, 7.485, 23.897], [8.433, 4.683, 23.955], [10.183, 4.999, 22.134], [5.017, 6.635, 20.118], [6.689, 8.782, 23.527], [10.179, 3.529, 23.526], [1.435, 9.926, 23.941], [6.528, 2.028, 16.028], [2.127, 5.174, 15.888], [10.251, 10.289, 14.707], [3.448, 0.422, 13.779], [4.984, 5.329, 17.716], [2.782, 0.891, 15.807], [4.815, 3.742, 19.365], [8.535, 2.286, 15.056], [3.731, 5.035, 14.383], [7.286, 6.68, 14.951], [1.983, 7.362, 16.22], [4.794, 6.352, 12.868], [9.455, 4.86, 15.632], [9.486, 3.872, 13.592], [0.624, 4.167, 17.032], [1.964, 9.718, 16.844], [3.557, 8.535, 13.301], [5.194, 3.913, 16.065], [8.347, 3.569, 19.898], [10.221, 0.401, 18.386]]}, "structure_after_r2SCAN": {"cell_angstrom": [10.5, 10.5, 29.0], "elements": "Si O Si O O O O O O Si O O O O Si Si O Si O Si O O O O Si O Si Si O O Si O O Si Si Si O O O Si O Si O O O Si Si Si Si O O O O O O O O O O O Si Si O O Si O O Si O O O O O O O Hf Hf O O Hf O O O Hf O O Hf O Hf O O Hf O Hf O O Hf Hf O O Hf O O Hf O O O O Hf Hf Hf O O O O O Hf O Hf O O O O O O O O Hf Hf O O O Hf Hf Hf O O O O O O Hf Hf O Sm O O O Sm Sm O O Sm O Sm O O Sm Sm O Sm O O O", "tags": "00010100001101010001111001111001111101100101001000011001000111011110001111212111112121212121211111221211212122221112212222211211122122121222122211111111111111111111", "positions_angstrom": [[9.522, 5.212, 6.264], [1.116, 10.161, 7.474], [8.882, 2.516, 6.257], [2.385, 9.179, 11.52], [2.77, 6.05, 5.431], [8.84, 1.344, 10.287], [8.828, 3.955, 5.48], [6.67, 3.954, 8.83], [2.35, 8.626, 5.549], [1.227, 9.735, 5.884], [4.982, 2.419, 12.987], [7.876, 6.672, 11.515], [7.623, 1.512, 5.99], [4.194, 8.385, 9.805], [9.323, 7.994, 6.203], [3.382, 4.444, 9.026], [2.025, 3.406, 5.169], [4.542, 7.228, 8.714], [2.175, 1.933, 7.22], [2.713, 9.149, 9.982], [7.006, 0.891, 12.704], [0.602, 1.818, 9.18], [2.82, 2.005, 11.515], [5.944, 7.46, 7.896], [6.15, 8.318, 6.516], [4.832, 0.214, 11.451], [9.473, 6.862, 11.806], [10.472, 8.118, 9.216], [2.746, 0.163, 9.315], [8.635, 5.38, 7.631], [1.447, 2.0, 5.762], [7.201, 9.855, 10.494], [6.25, 2.301, 10.696], [10.335, 8.708, 14.126], [9.979, 2.484, 10.129], [1.914, 3.368, 11.52], [1.71, 0.561, 5.041], [4.242, 3.101, 9.227], [6.066, 8.878, 12.763], [3.375, 7.465, 6.0], [9.518, 6.581, 5.421], [6.518, 2.425, 12.276], [7.717, 8.217, 6.096], [4.312, 5.751, 9.344], [3.365, 7.484, 7.625], [2.111, 4.739, 6.145], [3.933, 1.227, 12.364], [8.258, 4.146, 8.606], [6.875, 0.624, 7.156], [3.033, 4.495, 7.44], [9.944, 7.774, 7.71], [7.415, 3.629, 12.732], [0.321, 2.825, 11.512], [5.924, 9.937, 6.608], [8.842, 2.826, 7.855], [9.752, 9.484, 9.722], [4.935, 7.755, 5.544], [0.576, 4.932, 6.643], [10.242, 9.147, 5.515], [1.566, 8.27, 9.238], [8.459, 10.407, 9.609], [5.771, 2.687, 9.226], [5.98, 1.523, 8.148], [10.124, 6.999, 10.322], [6.335, 10.176, 11.82], [9.211, 3.93, 9.922], [10.031, 5.64, 12.649], [1.67, 0.915, 8.372], [10.326, 1.927, 5.885], [8.086, 10.448, 8.001], [2.195, 4.24, 10.144], [9.59, 8.255, 12.736], [6.26, 1.328, 18.07], [1.44, 8.417, 14.094], [1.103, 4.504, 23.763], [1.292, 10.071, 18.594], [8.109, 5.949, 22.233], [0.694, 2.176, 15.559], [8.45, 8.276, 18.833], [9.908, 6.915, 19.537], [1.148, 0.946, 20.147], [2.716, 1.189, 18.036], [6.352, 2.114, 21.757], [9.669, 2.184, 19.452], [1.097, 2.061, 23.7], [6.028, 9.126, 18.742], [2.852, 3.357, 23.339], [10.075, 6.154, 17.698], [6.353, 3.364, 23.343], [1.014, 3.294, 19.15], [4.606, 9.755, 23.759], [2.74, 2.401, 19.661], [9.85, 7.356, 21.742], [2.744, 7.343, 19.642], [8.022, 0.828, 20.054], [0.818, 8.386, 19.444], [7.846, 10.132, 18.384], [4.567, -0.004, 18.266], [6.356, 10.083, 21.946], [8.109, 9.761, 23.757], [6.283, 2.494, 19.714], [2.856, 4.828, 21.947], [7.799, -0.031, 16.456], [6.585, 7.215, 19.4], [9.853, 10.083, 21.936], [1.178, 6.032, 20.15], [2.851, 2.106, 21.752], [2.116, 4.11, 12.906], [4.607, 0.698, 22.237], [9.856, 8.61, 23.325], [1.104, 0.695, 22.225], [9.845, 2.11, 21.746], [4.491, 0.242, 16.293], [9.778, 7.742, 15.372], [8.111, 6.126, 20.156], [8.105, 2.068, 23.709], [4.607, 5.946, 22.236], [6.693, 6.259, 17.649], [2.858, 8.609, 23.33], [6.367, 7.362, 21.751], [2.86, 7.355, 21.747], [2.858, 10.079, 21.939], [4.6, 4.507, 23.767], [3.592, 6.951, 14.945], [2.948, 6.651, 17.864], [1.106, 7.313, 23.695], [4.556, 1.055, 20.092], [9.46, 1.099, 15.967], [8.497, 6.405, 16.205], [8.116, 7.318, 23.708], [6.356, 4.834, 21.954], [3.212, 9.238, 19.101], [8.104, 0.702, 22.231], [1.106, 5.941, 22.229], [6.596, 6.936, 12.933], [4.599, 2.064, 23.713], [9.352, 2.551, 17.539], [4.612, 7.314, 23.706], [8.106, 4.512, 23.764], [9.855, 4.828, 21.943], [4.697, 6.468, 19.93], [6.362, 8.611, 23.335], [9.852, 3.358, 23.335], [1.107, 9.755, 23.75], [6.162, 1.715, 15.645], [2.42, 4.782, 16.061], [10.177, 10.259, 14.578], [3.448, 0.341, 13.608], [4.566, 5.143, 17.46], [2.304, 0.582, 15.509], [4.488, 3.513, 19.169], [8.283, 2.186, 14.924], [3.812, 4.797, 14.196], [7.186, 6.533, 14.734], [1.698, 7.14, 16.037], [4.814, 6.284, 12.658], [9.389, 4.843, 15.514], [9.532, 3.723, 13.553], [0.511, 4.037, 16.975], [1.603, 9.416, 16.751], [3.56, 8.37, 13.14], [5.122, 3.686, 15.821], [8.018, 3.354, 19.685], [9.886, 0.247, 18.213]]}, "notes_on_the_results": {"known_limit": "Where our DFT code holds a lanthanide's 4f shell in the core, it uses pslibrary's PAW files with an added f projector. That projector was set by agreement with VASP, so a repeat in VASP isn't wholly independent. "}, "run_times": ["melt and quench of 2 cells with the learned potential PET-MAD, 64 runs (164 atoms): 2,172 to 5,386 s each on 4 vCPUs (AMD EPYC, Intel Xeon).", "r²SCAN relaxation in our DFT code, 128 runs (164 atoms): 154 to 1,190 s each on 16 vCPUs (AMD EPYC, Intel Xeon).", "HSE06 single point in our DFT code, 4 runs (164 atoms): 457 to 624 s each on 16 vCPUs (AMD EPYC)."]}